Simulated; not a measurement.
{"formula": "V3Te2Se2", "space_group": "C2/m", "property": "relaxed structure and formation energy", "method": {"name": "r²SCAN", "program": "dft", "known_error": "On magnetic metals in our tests, it missed measured formation enthalpies by 0.08 eV per atom and volumes by 2% on average. Its competing phases and elements may have used any of our builds. Put on one zero, their energies agreed within 0.13 meV per atom in nine of ten, but about one magnetic run in fifty ended in another state."}, "notes": ["A learned potential took the relaxation's first steps, and DFT finished it. No distortion of lower symmetry was looked for, except any that an order of spins or orbitals brings, so the crystal may be unstable against one.", "The values with spin–orbit coupling rest on a further run, with no atom moved and the spins started along c. All the others leave it out.", "The hull is built from a list of measured and predicted phases of these elements, in the same method. Most of those were relaxed by a learned potential and then loosely by DFT, which in a few left the potential's cell as it was.", "In our tests the cohesive energies of 22 transition metals missed by 0.4 eV per atom on average, and a compound carries its elements' errors in proportion.", "A label such as V1 counts that element's sites, in the structure's order.", "The formation energy is relative to bcc V, trigonal Te and trigonal Se.", "Our list of phases has no other structure of this formula, so none was compared.", "r²SCAN can give a metal moments that are too large, or that the real one lacks, and can choose the wrong order.", "r²SCAN's large moments on V made several metals' volumes over 5% too large in our tests."], "caution": "Some of these results are doubtful; see the notes after them.", "structure": {"cell": {"a": 13.805, "b": 3.816, "c": 6.618, "beta": 117.32}, "sites": [["V", "2a", 0, 0, 0], ["V", "4i", 0.2585, 0, 0.2062], ["Te", "4i", 0.3663, 0, 0.6935], ["Se", "4i", 0.1195, 0, 0.7977]], "relaxed_in": "r²SCAN", "before_relaxation": {"source": "a calculated one from the Alexandria database", "space_group": "C2/m", "cell": {"a": 13.593, "b": 3.763, "c": 6.555, "beta": 117.61}, "sites": [["V", "2a", 0, 0, 0], ["V", "4i", 0.2568, 0, 0.1962], ["Te", "4i", 0.3644, 0, 0.6911], ["Se", "4i", 0.1168, 0, 0.7886]]}}, "values": {"formation_energy_eV_per_atom": -0.824, "energy_above_hull_meV_per_atom": 13, "cohesive_energy_eV_per_atom": 4.2, "band_gap_eV": 0.0, "states_at_fermi_level_per_eV_per_atom": 0.13, "unenhanced_sommerfeld_coefficient_mJ_per_K2_per_mol_of_atoms": 0.3, "density_g_per_cm3": 6.07, "volume_Å3_per_atom": 22.12, "magnetic_order": "antiferromagnetic", "kind_of_order_is_decided_in_this_method": true, "net_moment_μB_per_formula_unit": 0.0, "formation_energy_with_spin_orbit_eV_per_atom": -0.819, "band_gap_with_spin_orbit_eV": 0.0, "states_at_fermi_level_with_spin_orbit_per_eV_per_atom": 0.15, "dimensions_of_bonding": 3, "is_polar": false, "nearest_neighbours_Å": {"V–Se": 2.5, "V–Te": 2.78}, "neighbours": {"V1": "2 Se at 2.56 Å, 4 Te at 2.78 Å and 2 V at 3.18 Å [VSe₂Te₄ octahedron, angles 87 to 93°]", "V2": "3 Se (1 at 2.50 and 2 at 2.55 Å), 3 Te (2 at 2.85 and 1 at 2.87 Å) and 3 V (1 at 3.18 and 2 at 3.25 Å) [VSe₃Te₃ octahedron, angles 78 to 100°]", "Te": "5 V (2 at 2.78, 2 at 2.85 and 1 at 2.87 Å)", "Se": "4 V (1 at 2.50, 2 at 2.55 and 1 at 2.56 Å)"}, "lowest_mixture_of_other_formulas": [{"formula": "VSe", "space_group": "P6_3/mmc", "share_of_atoms": 0.571, "formation_energy_eV_per_atom": -1.059, "structure_is_from": "the Materials Project"}, {"formula": "VTe2", "space_group": "Pa-3", "share_of_atoms": 0.429, "formation_energy_eV_per_atom": -0.54, "structure_is_by_analogy": true}], "energy_above_that_mixture_meV_per_atom": 13}, "notes_on_the_results": {"notes": ["The states at the Fermi level are averaged over about 0.1 eV. Its bands overlap so little that this average may be what gives it most of them, so they and the Sommerfeld coefficient are only rough.", "Through its 4 Te and 2 Se, V1 shares faces with 2 V, edges with 2 V, and corners with 12 V (V–Se/Te–V 124 to 130°). Through its 3 Te and 3 Se, V2 shares a face with 1 V, edges with 6 V, and corners with 6 V (V–Se/Te–V 124 to 130°).", "In its magnetic order, a distortion strains the crystal by up to 1.1% and shifts atoms by up to 0.04 Å, which is averaged out in the structure that is given. Before that averaging, V2 has 3 Se (1 at 2.50, 1 at 2.52 and 1 at 2.58 Å).", "It has no gap, as the valence and conduction bands overlap, by at least 0.06 eV.", "With spin–orbit coupling it has no gap, as the valence and conduction bands overlap by at least 0.19 eV. Without it there is none, as they overlap by at least 0.06 eV. The two overlaps come from different k-points, so a change in them needn't all be the coupling's.", "Its bands, in r²SCAN, touch or overlap only slightly, and that functional can close a real gap."]}, "run_times": {"relaxation_and_ground_state": ["The learned potential PET-OMat, first guess at the structure, which DFT may not use (7 atoms): 10 s on 4 vCPUs (AMD EPYC).", "r²SCAN single point, 14 runs (7 atoms): from 12 s (240 k-points, light settings) to 39 s (240 k-points, spin-polarised, light settings) on 4 vCPUs (AMD EPYC), summing to 5.3 min.", "r²SCAN single point, 19 runs (spin-polarised): from 8 s (14 atoms, 120 k-points, light settings) to 43 s (14 atoms, 7×7×7 k-mesh) on 16 vCPUs (AMD EPYC), summing to 4.6 min.", "r²SCAN relaxation, 9 runs (spin-polarised): from 12 s (14 atoms, 144 k-points, 2 steps) to 46 s (14 atoms, 150 k-points, 8 steps) on 16 vCPUs (AMD EPYC), summing to 4.0 min.", "r²SCAN single point with band energies, 3 runs (14 atoms, 7×7×7 k-mesh, spin-polarised): from 48 s (bands at 51 k-points) to 71 s (bands at 421 k-points) on 16 vCPUs (AMD EPYC), summing to 2.8 min.", "r²SCAN single point with density of states (14 atoms, 4×4×4 k-mesh, 8×8×8 k-mesh for the density of states, spin-polarised): 28 s on 16 vCPUs (AMD EPYC).", "r²SCAN+SOC single point with density of states (14 atoms, 4×4×4 k-mesh, 8×8×8 k-mesh for the density of states): 2.6 min on 16 vCPUs (AMD EPYC).", "r²SCAN+SOC single point with band energies (14 atoms, 4×4×4 k-mesh, bands at 12 k-points): 59 s on 16 vCPUs (AMD EPYC).", "Together these used 4.5 vCPU-hours."]}}